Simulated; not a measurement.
{"formula": "CuSO4·5H2O", "space_group": "P-1", "property": "electronic permittivity and Born charges", "method": {"name": "HSE06 perturbation theory, with the ions held, on the structure from r²SCAN+rVV10, in its magnetic order", "program": "dft", "known_error": "In our tests of HSE06 on 15 magnetic insulators, beside four in which it gave no value or didn't finish, the electronic permittivity was typically 6% from the measured one, and no crystal's mean error was much over 10%, except in two compounds of Eu, whose values were 20 and 51% too high, but no tested crystal was molecular or hydrogen-bonded or was made of layers or chains."}, "notes": ["The indices and the reflectance, at normal incidence, hold well below the gap and above the vibrations, and the polarisability is by Clausius and Mossotti's relation. A single permittivity is a mean over directions, and the single index and the reflectance follow from the mean electronic permittivity. The principal indices are listed lowest first, and the birefringence is their spread.", "Tensors have x along a and y in the plane of a and b, and a Born tensor is that of the atom at its site's listed position, with a row for each direction of the field. An element's sites are numbered in the structure's order.", "The structure's stability wasn't tested in HSE06.", "The remaining notes are on the crystal's structure and ground state.", "Without a U, the gap in r²SCAN+rVV10 of a compound with moments on an open d shell can be several times too narrow.", "r²SCAN+rVV10 can choose the wrong magnetic order, or give one to a crystal that really has none."], "caution": "The crystal's structure or ground state is in some doubt; see the notes after the results.", "structure": {"cell": {"a": 5.948, "b": 6.005, "c": 10.464, "alpha": 77.25, "beta": 82.44, "gamma": 72.66}, "sites": [["Cu", "1a", 0, 0, 0], ["Cu", "1g", 0, 0.5, 0.5], ["H", "2i", 0.0791, 0.1905, 0.7055], ["H", "2i", 0.1222, 0.3093, 0.0946], ["H", "2i", 0.1601, 0.6358, 0.8835], ["H", "2i", 0.2237, 0.788, 0.5136], ["H", "2i", 0.2401, 0.6039, 0.6489], ["H", "2i", 0.2988, 0.9026, 0.3063], ["H", "2i", 0.3293, 0.1703, 0.6247], ["H", "2i", 0.333, 0.0975, 0.3737], ["H", "2i", 0.3391, 0.1824, 0.8736], ["H", "2i", 0.4267, 0.8942, 0.8896], ["S", "2i", 0.3812, 0.5109, 0.216], ["O", "2i", 0.0165, 0.7329, 0.9242], ["O", "2i", 0.1572, 0.2052, 0.6173], ["O", "2i", 0.1356, 0.6928, 0.5789], ["O", "2i", 0.2106, 0.7491, 0.1873], ["O", "2i", 0.291, 0.0345, 0.8967], ["O", "2i", 0.3388, 0.3949, 0.3531], ["O", "2i", 0.3662, 0.3616, 0.1237], ["O", "2i", 0.37, 0.9248, 0.3797], ["O", "2i", 0.3747, 0.4585, 0.8008]], "relaxed_in": "r²SCAN+rVV10", "starting_structure": "a measured one from the Crystallography Open Database"}, "values": {"electronic_permittivity": 2.36, "refractive_index": 1.54, "principal_refractive_indices": [1.517, 1.543, 1.55], "birefringence": 0.033, "reflectance_below_the_gap": 0.045, "electronic_polarisability_Å3_per_formula_unit": 12.9, "electronic_permittivity_tensor": [[2.4, 0.01, -0.02], [0.01, 2.38, 0.01], [-0.02, 0.01, 2.31]], "born_charges_e": [{"site": "Cu1", "mean": 2.06, "tensor": [[2.01, 0.04, -0.02], [0, 2.09, -0.07], [-0.12, 0.12, 2.06]]}, {"site": "Cu2", "mean": 1.95, "tensor": [[2.02, 0.05, 0.14], [0.07, 1.8, 0.04], [-0.04, 0.09, 2.04]]}, {"site": "H1", "mean": 0.56, "tensor": [[0.66, -0.09, -0.25], [-0.13, 0.39, 0.08], [-0.24, 0.08, 0.64]]}, {"site": "H2", "mean": 0.71, "tensor": [[1.33, 0.25, 0.2], [0.45, 0.39, 0], [0.36, 0, 0.43]]}, {"site": "H3", "mean": 0.67, "tensor": [[0.74, -0.5, -0.34], [-0.47, 0.69, 0.25], [-0.32, 0.24, 0.59]]}, {"site": "H4", "mean": 0.64, "tensor": [[0.56, 0.2, -0.45], [0.18, 0.53, -0.27], [-0.33, -0.24, 0.82]]}, {"site": "H5", "mean": 0.57, "tensor": [[0.55, -0.2, 0.44], [-0.07, 0.33, -0.08], [0.32, -0.19, 0.83]]}, {"site": "H6", "mean": 0.52, "tensor": [[0.46, 0.19, 0.13], [0.25, 0.58, 0.28], [0.12, 0.24, 0.52]]}, {"site": "H7", "mean": 0.66, "tensor": [[1.21, -0.24, 0.01], [-0.35, 0.45, 0.03], [0.09, 0.01, 0.32]]}, {"site": "H8", "mean": 0.62, "tensor": [[0.38, 0.17, -0.07], [0.18, 1.13, -0.04], [-0.11, -0.21, 0.34]]}, {"site": "H9", "mean": 0.66, "tensor": [[0.52, 0.55, -0.15], [0.35, 0.95, -0.26], [-0.1, -0.32, 0.52]]}, {"site": "H10", "mean": 0.67, "tensor": [[0.42, -0.4, 0.01], [-0.43, 1.22, 0.1], [-0.07, 0.25, 0.38]]}, {"site": "S", "mean": 3.52, "tensor": [[3.57, 0.13, -0.15], [0.06, 3.55, 0.13], [-0.06, 0.09, 3.44]]}, {"site": "O1", "mean": -1.18, "tensor": [[-1.4, 0.03, 0.01], [-0.06, -1.21, -0.22], [-0.07, -0.24, -0.93]]}, {"site": "O2", "mean": -1.05, "tensor": [[-1.27, 0.22, 0.06], [0.33, -0.91, 0.09], [0.04, 0.12, -0.95]]}, {"site": "O3", "mean": -1.04, "tensor": [[-1.06, -0.2, -0.09], [-0.25, -0.89, 0.04], [-0.07, 0.12, -1.18]]}, {"site": "O4", "mean": -1.52, "tensor": [[-1.35, 0.5, -0.14], [0.5, -2.02, 0.19], [-0.12, 0.1, -1.21]]}, {"site": "O5", "mean": -1.17, "tensor": [[-1.13, -0.06, 0.18], [0.07, -1.4, 0.13], [0.26, 0.07, -0.98]]}, {"site": "O6", "mean": -1.49, "tensor": [[-1.12, -0.08, 0.45], [-0.12, -1.32, 0.28], [0.4, 0.31, -2.04]]}, {"site": "O7", "mean": -1.56, "tensor": [[-1.41, -0.27, -0.3], [-0.31, -1.88, -0.66], [-0.33, -0.67, -1.38]]}, {"site": "O8", "mean": -1.12, "tensor": [[-1.2, -0.14, 0.17], [-0.15, -1.23, -0.06], [0.11, 0.07, -0.94]]}, {"site": "O9", "mean": -1.68, "tensor": [[-2.47, -0.1, 0.22], [-0.06, -1.3, 0.02], [0.21, 0.07, -1.26]]}]}, "measured": ["Measured: refractive index 1.53 (chalcanthite, at 589 nm, mean index).", "Measured: refractive index 1.514 (triclinic, single value listed).", "Measured: refractive index 1.5368 (chalcanthite, at 589 nm).", "Measured: size of the birefringence 0.029 (chalcanthite, single crystal, at 589 nm)."], "ground_state": {"method": "r²SCAN+rVV10", "program": "dft", "energy_above_hull_meV_per_atom": 0, "magnetic_order": "ferromagnetic", "kind_of_order_is_decided_in_this_method": false}, "notes_on_the_results": {"notes": ["The remaining notes are on the crystal's structure and ground state.", "Its volume ends 5% smaller than in the measured structure from which it began. The calculation leaves out thermal and zero-point expansion.", "Learned potentials relaxed some other structures of this formula and put them higher, and DFT didn't calculate them, so one may still be lower.", "The magnetic order is undecided, since the lowest states are too close to rank with confidence."]}, "run_times": {"this_property": ["HSE06 single point (42 atoms, 18 k-points, spin-polarised): 55 s on 16 vCPUs (Intel Xeon).", "HSE06 DFPT permittivity and Born charges with their ground state (42 atoms, 18 k-points, further k-points of its own for the field's response, spin-polarised): 12 min on 32 vCPUs (Intel Xeon).", "Together these used 6.8 vCPU-hours."]}}